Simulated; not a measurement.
{"formula": "SnV3O8", "space_group": "Cm", "property": "magnetic ordering temperature, exchange couplings and magnons", "method": {"name": "r²SCAN+U (U = 1 eV on V) fit to collinear orders' energies, with a classical Monte Carlo", "program": "The DFT code and UppASD 6.0.2", "known_error": "On oxides and fluorides with a U it was mostly too low, and came within a quarter of the measured ordering temperature for 7 of 9 in our first test but only 1 of 11 in a second, where it gave 0.1 to 2 times the measured one, and it was far too high for a ferromagnetic iodide."}, "notes": ["The Curie–Weiss temperature is much rougher than an ordering temperature, and can have the wrong sign where couplings compete.", "A coupling's neighbours are the number of such pairs that an atom of its first site has, on average.", "With a U the couplings and magnons may still be too strong. Classical spins order too low, which can hide that in the temperature.", "An element's sites are numbered as they come in the structure.", "The values leave out spin–orbit coupling.", "The remaining notes are on the crystal's structure and ground state.", "Another structure of this formula, one from Alexandria in space group P2, lies 34 meV per atom below the crystal.", "r²SCAN+U can choose the wrong magnetic order, or give one to a crystal that really has none.", "A U can give moments to a compound with one d electron that really has none, as it does the metal SrVO₃, and VO₂, whose ions really pair."], "caution": "Some of these results are doubtful; see the notes after them.", "structure": {"cell": {"a": 12.307, "b": 3.791, "c": 6.545, "beta": 106.84}, "sites": [["Sn", "2a", 0, 0, 0], ["V", "2a", 0.0944, 0, 0.5821], ["V", "2a", 0.2945, 0, 0.9744], ["V", "2a", 0.3952, 0, 0.563], ["O", "2a", 0.0702, 0, 0.3142], ["O", "2a", 0.1415, 0, 0.9175], ["O", "2a", 0.2566, 0, 0.6703], ["O", "2a", 0.337, 0, 0.3041], ["O", "2a", 0.4577, 0, 0.9442], ["O", "2a", 0.5587, 0, 0.5998], ["O", "2a", 0.8306, 0, 0.0026], ["O", "2a", 0.938, 0, 0.6419]], "relaxed_in": "r²SCAN+U (U = 1 eV on V)", "starting_structure": "a calculated one from the Alexandria database"}, "values": {"curie_temperature_K": 196, "mean_field_temperature_K": 375, "curie_weiss_temperature_K": 359, "model_keeps_the_order": true, "magnon_bandwidth_meV": 343, "spin_wave_stiffness_meV_Å2": 263, "exchange_stiffness_pJ_per_m": 2.2, "mean_spins_with_what_they_induce_μB": {"V1": 0.9, "V2": 1.1, "V3": 0.9}, "chief_couplings": [{"pair": "V1–V2", "distance_Å": 3.0, "neighbours": 1, "J_meV": 50.6}, {"pair": "V1–V2", "distance_Å": 4.83, "neighbours": 2, "J_meV": 5.0}, {"pair": "V1–V2", "distance_Å": 5.25, "neighbours": 1, "J_meV": 1.9}, {"pair": "V1–V3", "distance_Å": 3.07, "neighbours": 2, "J_meV": 6.0}, {"pair": "V1–V3", "distance_Å": 3.74, "neighbours": 1, "J_meV": 8.3}, {"pair": "V2–V3", "distance_Å": 3.27, "neighbours": 1, "J_meV": 24.9}, {"pair": "V2–V3", "distance_Å": 3.69, "neighbours": 1, "J_meV": 12.9}, {"pair": "V1–V1", "distance_Å": 3.79, "neighbours": 2, "J_meV": 11.4}, {"pair": "V2–V2", "distance_Å": 3.79, "neighbours": 2, "J_meV": 5.7}]}, "ground_state": {"method": "r²SCAN+U", "program": "dft", "energy_above_hull_meV_per_atom": 75, "magnetic_order": "ferromagnetic"}, "notes_on_the_results": {"notes": ["The couplings are from the energies of collinear orders, with the relaxed crystal held. 49 runs were made, in cells of up to 24 atoms, of which 7 are left out, for moments that changed their sizes or directions. The k-meshes have 64 to 135 points.", "They are fitted to E = −Σ J e·e over pairs of unit vectors, so a positive J favours parallel spins. There are 27 couplings, out to 7.5 Å, which take in those of longer bonds. Of the couplings, 18 are too small to tell from none, and taken as none. The fit has no separate term for 2 bonds within that reach. The fit misses the energies by 1.6 meV per spin, where those energies span 75 meV per spin. With only 7 of the couplings it misses by 3.6, so the others may be standing in for something else, and the results are rough.", "All of one atom's couplings add up to: V1 +106, V2 +112, V3 +58.1 meV.", "In the model this order is stable against every small turn, so no spiral, canting or other order lies lower.", "The magnons are from linear spin-wave theory without anisotropy. Their stiffness is the geometric mean of three principal values that run from 200 to 310 meV Å².", "With the same couplings, quantum spins that all had one S would have mean-field and Curie–Weiss temperatures (S + 1)/S times as large as these classical ones. But the model's moments differ in size, and if the real spins do too, no such factor holds."]}, "run_times": {"this_property": ["r²SCAN+U single point, 5 runs (12 atoms, 135 k-points, spin-polarised): 20 to 38 s each on 4 vCPUs, summing to 2.5 min.", "r²SCAN+U single point, 52 runs (24 atoms, spin-polarised): from 13 s (80 k-points) to 1.8 min (64 k-points) on 16 vCPUs, summing to 26 min.", "UppASD, classical Heisenberg Monte Carlo temperature scan with the model's ground state and spin waves (3 spins and 11 couplings per cell, supercells of some thousands of spins): 28 s on 16 vCPUs (Intel Xeon).", "Together these used 7.3 vCPU-hours."]}}